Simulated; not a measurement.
{"formula": "C", "space_group": "Fd-3m", "property": "the electronic and static permittivities, Born charges and optical vibrations at Γ", "method": {"name": "the dielectric response, starting from the crystal as relaxed in r²SCAN+D4", "program": "our DFT code", "run_in": "r²SCAN+D4", "as_run": ["Our DFT code calculated the response to a field by perturbation theory in r²SCAN, and the vibrations at Γ from displacements in r²SCAN+D4, for the relaxed crystal."], "by_quantity": ["birefringence: r²SCAN, of the electrons alone, at long wavelengths; in size", "electronic permittivity: r²SCAN", "refractive index: r²SCAN, of the electrons alone, at long wavelengths"], "in_general": "Perturbation theory gives the electronic permittivity and, except in most magnets, the Born charges. Where it can't take the ground state's functional, another stands in. Harmonic vibrations give the ions' part. Against measurements, r²SCAN's electronic permittivity was typically 5% off (HSE06's 2%), at worst 31% high or 66% low, and the top frequency 3%. Across 120 crystals, r²SCAN's static permittivity was typically 4% off below 20, and 21% above. Our DFT code gives the electrons' response and force constants. A repeat uses VASP. Our own scripts take slopes where runs give only forces or Berry phases, impose symmetry and sum rules, find the modes, and apply Gonze and Lee's formulas."}, "notes": ["Our DFT code calculated the response to a field by perturbation theory in r²SCAN, and the vibrations at Γ from displacements in r²SCAN+D4, for the relaxed crystal.", "The Born charges are zero by symmetry."], "structure": {"origin_choice": 2, "cell": {"a": 3.555}, "sites": [["C", "8a", 0.125, 0.125, 0.125]], "relaxed_in": "r²SCAN+D4", "starting_structure": "a measured one from the Crystallography Open Database"}, "values": {"electronic_permittivity": "5.77 (in r²SCAN)", "static_permittivity": 5.8, "refractive_index": "2.402 (in r²SCAN)", "birefringence": "0 (in r²SCAN)", "lowest_optical_vibration_at_Γ_in_cm⁻¹": 1330, "highest_vibration_at_Γ_without_the_longitudinal_shift_in_cm⁻¹": 1330, "highest_vibration_at_Γ_with_the_longitudinal_shift_in_cm⁻¹": 1330}, "notes_on_the_results": {"notes": ["Electronic permittivity ε∞, with the ions held: 5.77. Well below the gap and above the vibrations, the mean gives a refractive index of 2.402.", "No vibration is polar, so the static permittivity is the same.", "Optical vibrations at Γ in cm⁻¹: 1330 (×3)."]}, "run_times": {"this_calculation": ["Our DFT code, r²SCAN+D4 finite-difference Γ-point phonons with their ground state (2 atoms, 9×9×9 k-mesh): 2 s on 4 vCPUs (Intel Xeon).", "Our DFT code, r²SCAN DFPT permittivity and Born charges with their ground state (2 atoms, 9×9×9 k-mesh, 10×10×10 k-mesh for the field's response in a reduced basis): 4 s on 4 vCPUs (Intel Xeon).", "Together these used 24 vCPU-seconds."]}}